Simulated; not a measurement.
{"formula": "RbTl2In3Br6", "space_group": "C2/m", "property": "refractive index and optical absorption", "method": {"name": "r²SCAN+rVV10 by independent particles, moved to HSE06's gap, without excitons, local fields, phonons or spin–orbit coupling", "program": "dft", "known_error": "In our tests on 54 crystals with direct gaps over 1.2 eV, it missed the refractive index measured below the gap by 3% on average, while Abbe numbers were about a quarter too high, and absorption near the edge was often only half the measured."}, "notes": ["The onsets share the error of HSE06's gap. In our tests on 150 semiconductors to which it gave 1 to 4 eV, HSE06 missed the measured gap by 0.3 eV on average, and was up to about 1 eV too narrow in ionic ones.", "In our tests on five halides of Tl or Pb, HSE06's gap with the coupling was 0.4 to 1.0 eV narrower than the measured one.", "Coordinates of k are in the reciprocal axes of the conventional cell.", "The remaining notes are on the crystal's structure and ground state.", "Without spin–orbit coupling, the gap in r²SCAN+rVV10 of a halide of Tl or Pb is typically about 10% too narrow.", "With spin–orbit coupling a gap in r²SCAN+rVV10 is usually too narrow, so it needn't be nearer the real one than the gap without."], "caution": "Some of these results are doubtful; see the notes after them.", "structure": {"cell": {"a": 20.295, "b": 4.695, "c": 9.345, "beta": 102.39}, "sites": [["Rb", "2a", 0, 0, 0], ["Tl", "4i", 0.3325, 0, 0.6514], ["In", "2c", 0, 0, 0.5], ["In", "4i", 0.333, 0, 0.1565], ["Br", "4i", 0.1664, 0, 0.6033], ["Br", "4i", 0.171, 0, 0.1034], ["Br", "4i", 0.5018, 0, 0.2572]], "relaxed_in": "r²SCAN+rVV10", "starting_structure": "a calculated one from the Alexandria database"}, "values": {"refractive_index_at_long_wavelengths": 2.19, "electronic_permittivity": 4.79, "refractive_index_at_589_nm": 2.36, "refractive_index_at_589_nm_by_polarisation": {"at 7° from a": 2.35, "nearly perpendicular to the ab plane": 2.36, "along b": 2.37}, "birefringence_at_long_wavelengths": 0.005, "birefringence_at_589_nm": 0.016, "abbe_number": null, "onset_of_direct_absorption_at_1_per_μm_eV": 2.57, "onset_above_band_gap_eV": 0.03, "onset_of_direct_absorption_at_10_per_μm_eV": 3.23, "direct_absorption_at_589_nm_per_μm": 0, "efficiency_of_an_ideal_solar_cell_0.5_μm_thick_by_direct_absorption_percent": 11.0}, "ground_state": {"method": "r²SCAN+rVV10", "program": "dft", "energy_above_hull_meV_per_atom": 60, "magnetic_order": "none"}, "notes_on_the_results": {"notes": ["Every transition is moved up by 0.43 eV, which makes the least direct gap 2.55 eV, as in HSE06. That is also its band gap, to within 0.02 eV.", "The transition across r²SCAN+rVV10's least direct gap, at the zone-boundary point k = (0.5, 0.5, 0), is allowed: its Kane energy 2|p|²/m is 1.48 eV, as a mean over polarisations.", "The polarisations' onsets lie close together: their spread, from where one reaches 1 per μm to where all do, is 0.05 eV.", "Up to 10 eV, the mean ε₂, smoothed by 0.1 eV, has peaks of 3.3 at 3.7 eV, 9.9 at 5.4 eV, 4.7 at 7.1 eV and 2.2 at 9.6 eV.", "The mean index rises by 0.2423 from 656 to 486 nm, for an Abbe number of 5.6, which doesn't count, since the crystal absorbs at or near those wavelengths.", "Sunlight (AM1.5G) offers 5.7 mA/cm² above the band gap of 2.54 eV, of which a film 500 nm thick on a mirror, with no reflection at its front, absorbs 5.3. With only the radiative loss of a perfect absorber with that gap, a film's efficiency would be 11.0%.", "Spin–orbit coupling, which is left out, narrows the least direct gap by 0.11 eV, and may move the onsets by as much."]}, "run_times": {"this_property": ["HSE06 single point with band energies (12 atoms, 25 k-points, bands at 7 k-points): 10 s on 16 vCPUs (AMD EPYC).", "r²SCAN+rVV10 single point with independent-particle optics (12 atoms, 36 k-points, 132 bands, k·p interpolation between the k-points): 1.8 min on 4 vCPUs (Intel Xeon).", "r²SCAN+rVV10 single point with independent-particle optics (12 atoms, 36 k-points, 1 k-point for the optics, 25 empty bands): 66 s on 4 vCPUs (Intel Xeon).", "Together these used 14 vCPU-minutes."]}}